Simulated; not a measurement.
{"formula": "SiC", "space_group": "P6_3mc", "property": "point defect", "of": {"defect": "interstitial Cl"}, "method": {"name": "r²SCAN supercell at one k-point, searched from several starting structures in PBEsol, corrected for its size, and set against HSE06's band edges, with the energies of the states that are stable or nearly so from a larger supercell of 184 atoms", "program": "VASP 6.6.1, with our DFT code for the band edges and the permittivity, and pydefect 0.10.1 for the correction", "known_error": "This sort of defect wasn't checked systematically, but donors' levels deeper than 0.1 eV were 0.4 eV from measured ones on average, and anion vacancies' 0.6 eV; formation energies were 0.5 eV off for Schottky and Frenkel pairs, nearly all in halides, and a like calculation of neutral oxygen vacancies was 0.8 eV off; those tests had no larger supercell."}, "notes": ["Charges from +1 to −1 were calculated, in a supercell of 96 atoms whose images lie 10.1 Å apart. There, at one mean-value k-point, away from Γ, VASP relaxed 17 defect structures with PBEsol, and then, with r²SCAN, the best at each charge that the defect held. A relaxation stops, often at its first step in the second functional, once it is predicted to gain under 4 meV more in the first or 8 meV in the second, and that gain is counted. One that runs out of steps may have up to 50 meV left. The size correction (after Kumagai and Oba) uses a static permittivity of 9.8 to 10.4 by axis.", "Cl₂ is taken as no richer than at 1000 K and 1 bar, and all else is at 0 K.", "The remaining notes are on the crystal's structure and ground state.", "A crystal with this formula and space group has been made, but this one began from another, predicted structure, and needn't have the same arrangement of atoms.", "The gap in r²SCAN is typically 20 to 30% too narrow, by our tests."], "caution": "Some of these results are doubtful; see the notes after them.", "values": {"host_band_gap_eV": 3.14, "stable_charges": [1, 0], "transition_levels": [{"charges": "+1/0", "above_valence_band_eV": 2.75, "below_conduction_band_eV": 0.39}], "formation_energy_with_fermi_level_at_valence_band_top_eV": {"+1": 8.34, "0": 11.09}, "formation_energy_with_fermi_level_in_mid_gap_eV": 9.91, "growth_for_these_energies": {"favours_the_defect": "most", "chemical_potentials_from_elements_at_0_K_eV": {"Cl": -1.66}, "in_equilibrium_with": ["elemental C", "solid SiCl₄ from the Materials Project"]}, "unpaired_electrons": {"+1": 0, "0": 1}}, "structure": {"cell": {"a": 3.078, "c": 10.076}, "sites": [["Si", "2a", 0, 0, 0], ["Si", "2b", "1/3", "2/3", 0.2501], ["C", "2a", 0, 0, 0.1874], ["C", "2b", "1/3", "2/3", 0.4381]], "relaxed_in": "r²SCAN", "starting_structure": "a calculated one from the Alexandria database"}, "ground_state": {"method": "r²SCAN", "program": "our DFT code", "energy_above_hull_meV_per_atom": 0, "magnetic_order": "none"}, "notes_on_the_results": {"notes": ["Aligned by the mean electrostatic potential, HSE06's valence-band top lies 0.49 eV below r²SCAN's, and its conduction-band bottom 0.04 eV above r²SCAN's, whose gap is 2.61 eV with the supercell's settings. Unless it is said below, a deep level stays put while those edges move, so its depth changes by that edge's shift.", "With r²SCAN, VASP also relaxed the states that are stable or nearly so in a larger supercell, of 184 atoms whose images lie 13.0 Å apart, and corrected them likewise. That changed their energies by −0.13 eV at +1 and −0.16 eV at 0. The results include those changes, while the structures and any other state's energy are the first cell's. Counting from the valence-band top, the first cell alone gave (+1/0) at 2.79 eV. A still larger cell might move the formation energy by up to as much again, either way.", "At a charge of 0, with one unpaired electron and 36% of the atoms' spin on one Si, it has 1 C at 1.67 Å and 1 Si at 1.99 Å, and one Si atom has moved 0.9 Å away from it. At a charge of +1, it has 1 C at 1.68 Å and 1 Si at 2.01 Å, and one Si atom has moved 1.0 Å away from it.", "From its element at 0 K, whatever else that would form, it costs 1.66 eV less.", "With the Fermi level at the valence-band top, the formation energy is 15.59 eV at a charge of −1. By these runs that charge is never stable, and in a larger cell the defect may not keep it.", "Each charge's spin was chosen at a k-point that splits degenerate levels, and in PBEsol unless another came close there, so a higher one may be the true one. Only its likeliest places were calculated, so a lower one may have been missed. Only the nearest neighbours are listed, so longer bonds may be left out. HSE06 often makes so wide a gap too narrow, by a few tenths of an eV or, in the widest, by over 2 eV, so levels may lie further from one edge or both than is given, and one just inside the true gap may be missed. The edges' error also passes into the formation energies of charged states, and of those with a shallow or localised carrier.", "The functionals r²SCAN, HSE06 and DD-RSH-CAM agree that this defect can turn positive (a donor level), and that it is stable at a charge of +1 and 0. A level counts here however deep it is, and needn't dope the crystal. The one level that can be compared is (+1/0): r²SCAN, HSE06 and DD-RSH-CAM put it 88%, 89% and 86% of the way up their gaps, and differ by 3% of the gap. These results aren't independent: each hybrid starts from r²SCAN's structures and spins and tries no other charge, and r²SCAN takes HSE06's band edges.", "Across a series of dopants between the atoms in this crystal, r²SCAN, HSE06 and DD-RSH-CAM mostly agree on the trend of the levels that all three give as values. Among 19 dopants, 210 pairs of those levels have the same charges and lie at least 5% of the gap apart in some functional, and all three put 181 of these pairs in the same order. That leaves out any level that one of them doesn't settle, on which they may agree less. On whether a dopant can turn positive, negative, both or neither anywhere in the gap, they agree for 19 of the 19 whose stable charges all three give."]}, "run_times": {"this_property": ["Our DFT code, r²SCAN single point (8 atoms, 192 k-points): 10 s on 4 vCPUs (Intel Xeon).", "Our DFT code, HSE06 single point with band energies (8 atoms, 192 k-points, bands at 2 k-points): 10 s on 16 vCPUs (Intel Xeon).", "Our DFT code, r²SCAN single point with band energies (8 atoms, 300 k-points, bands at 4 k-points): 7 s on 4 vCPUs (Intel Xeon).", "Our DFT code, r²SCAN DFPT Γ-point phonons, permittivity and Born charges with their ground state (8 atoms, 192 k-points, further k-points of its own for the field's response): 13 s on 16 vCPUs (Intel Xeon).", "pydefect, finite-size charge corrections, 18 runs: 2 to 3 s each on 4 vCPUs (AMD EPYC), summing to 40 s.", "Its runs, timed or not, include those on the perfect crystal, and any on an element, but not those behind its hull of competing phases."]}}